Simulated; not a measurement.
{"formula": "Ge", "space_group": "Fd-3m", "property": "point defect", "of": {"defect": "interstitial Mg"}, "method": {"name": "r²SCAN supercell at one k-point, searched from several starting structures in PBEsol, corrected for its size, and set against HSE06's band edges, with the energies of the states that are stable or nearly so from a larger supercell of 128 atoms", "program": "VASP 6.6.1, with our DFT code for the band edges and the permittivity, and pydefect 0.10.1 for the correction", "known_error": "This sort of defect wasn't checked systematically, but donors' levels deeper than 0.1 eV were 0.4 eV from measured ones on average, and anion vacancies' 0.6 eV; formation energies were 0.5 eV off for Schottky and Frenkel pairs, nearly all in halides, and a like calculation of neutral oxygen vacancies was 0.8 eV off; those tests had no larger supercell. This method failed a later check on impurities in Ge, which was that check's only host with a gap under 1 eV. It missed 7 of 21 measured levels, and we allowed at most a fifth. With each missed one put at a band edge, it was off by 24% of the gap on average, and a guess of mid-gap by 23%. That leaves out 9 more, which it hadn't settled or hadn't been run for."}, "caution": "Some of these results are doubtful; see the notes after them.", "structure": {"origin_choice": 2, "cell": {"a": 5.673}, "sites": [["Ge", "8a", 0.125, 0.125, 0.125]], "relaxed_in": "r²SCAN", "starting_structure": "a measured one from the Crystallography Open Database"}, "values": {"host_band_gap_eV": 0.77, "stable_charges": [2, 1, 0], "further_charges_may_be_stable": true, "transition_levels": [{"charges": "+2/+1", "above_valence_band_eV": 0.76, "below_conduction_band_eV": 0.01, "kind": "shallow donor"}, {"charges": "+1/0", "above_valence_band_eV": 0.76, "below_conduction_band_eV": 0.0, "kind": "shallow donor"}], "formation_energy_with_fermi_level_at_valence_band_top_eV": {"+2": 1.74, "+1": 2.5, "0": 3.26}, "formation_energy_with_fermi_level_in_mid_gap_eV": 2.51, "growth_for_these_energies": {"favours_the_defect": "most", "chemical_potentials_from_elements_at_0_K_eV": {"Mg": -0.53}, "in_equilibrium_with": ["elemental Ge", "solid Mg₂Ge from the Materials Project"]}}, "ground_state": {"method": "r²SCAN", "program": "our DFT code", "energy_above_hull_meV_per_atom": 0, "magnetic_order": "none"}, "notes_on_the_results": {"notes": ["Charges from +2 to 0 were calculated, in a supercell of 54 atoms whose images lie 12.0 Å apart. There, at one mean-value k-point, away from Γ, VASP relaxed five defect structures with PBEsol, and then, with r²SCAN, the best at each charge that the defect held. A relaxation stops, often at its first step in the second functional, once it is predicted to gain under 4 meV more in the first or 8 meV in the second, and that gain is counted. One that runs out of steps may have up to 50 meV left. The size correction (after Kumagai and Oba) uses a static permittivity of 17.5. Across a direct gap of only 0.37 eV that permittivity may be too large, and so the correction too small.", "Aligned by the mean electrostatic potential, HSE06's valence-band top lies 0.12 eV below r²SCAN's, and its conduction-band bottom 0.24 eV above r²SCAN's, whose gap is 0.41 eV with the supercell's settings. Unless it is said below, a deep level stays put while those edges move, so its depth changes by that edge's shift.", "With r²SCAN, VASP also relaxed the states that are stable or nearly so in a larger supercell, of 128 atoms whose images lie 16.0 Å apart, and corrected them likewise. That changed their energies by −0.02 eV at +2. The results include those changes, while the structures and any other state's energy are the first cell's. Counting from the valence-band top, the first cell alone gave (+2/+1) shallow, under 0.01 eV from the conduction-band bottom by a hydrogen-like model; (+1/0) shallow, under 0.01 eV from the conduction-band bottom by a hydrogen-like model.", "The level (+2/+1) is shallow: no deeper state of its electron was found by a search that began in PBEsol, and a hydrogen-like model with a calculated band mass of 0.048 free-electron masses binds it by under 0.01 eV. The level (+1/0) is shallow: no deeper state of its electron was found by a search that began in PBEsol, and a hydrogen-like model with a calculated band mass of 0.048 free-electron masses binds it by under 0.01 eV.", "At a charge of +2, it has 10 Ge at 2.57 to 2.91 Å.", "These energies put the crystal 1 meV per atom above its competing phases of other formulas, which is within the functional's error, so it is taken as level with them, which narrows the chemical potentials' range or fixes them. From its element at 0 K, whatever else that would form, it costs 0.53 eV less.", "No run was made at a negative charge, since the search stops where PBEsol shows no level of the defect's own for more electrons, so such a state isn't ruled out.", "Only its likeliest places were calculated, so a lower one may have been missed. With so narrow a gap in r²SCAN the bands are far from parabolic, so the band mass is rough, and so is a shallow level's depth. Only the nearest neighbours are listed, so longer bonds may be left out.", "The functionals r²SCAN, HSE06 and DD-RSH-CAM agree that this defect can turn positive (a donor level), and that it is stable at a charge of +2, +1 and 0. A level counts here however deep it is, and needn't dope the crystal. Further charges may be stable in each. Of the levels that can be compared, (+2/+1) differs most: r²SCAN and HSE06 make it shallow by the same hydrogen-like model, and differ by 1% of the gap. Levels that aren't settled in DD-RSH-CAM are left out of this comparison, and the functionals may differ more on those. These results aren't independent: each hybrid starts from r²SCAN's structures and spins and tries no other charge, and r²SCAN takes HSE06's band edges.", "Across a series of dopants between the atoms in this crystal, r²SCAN, HSE06 and DD-RSH-CAM mostly agree on the trend of the levels that all three give as values. Among 8 dopants, 22 pairs of those levels have the same charges and lie at least 5% of the gap apart in some functional, and all three put 20 of these pairs in the same order. That leaves out any level that one of them doesn't settle, on which they may agree less. On whether a dopant can turn positive, negative, both or neither anywhere in the gap, they agree for 12 of the 14 whose stable charges all three give.", "The remaining notes are on the crystal's structure and ground state.", "In r²SCAN, a gap as narrow as this crystal's is often half the real one, or less."]}, "run_times": {"this_property": ["Our DFT code, r²SCAN single point (2 atoms, 6×6×6 k-mesh): 4 s on 4 vCPUs (Intel Xeon).", "Our DFT code, HSE06 single point with band energies (2 atoms, 7×7×7 k-mesh, bands at 3 k-points): 10 s on 16 vCPUs (AMD EPYC).", "Our DFT code, r²SCAN single point with band energies (2 atoms, 7×7×7 k-mesh, bands at 4 k-points): 5 s on 4 vCPUs (Intel Xeon).", "Our DFT code, r²SCAN DFPT Γ-point phonons, permittivity and Born charges with their ground state (2 atoms, 9×9×9 k-mesh, further k-points of its own for the field's response): 20 s on 4 vCPUs (Intel Xeon).", "pydefect, finite-size charge corrections, 5 runs: 2 to 3 s each on 4 vCPUs (AMD EPYC), summing to 11 s.", "Its runs, timed or not, include those on the perfect crystal, and any on an element, but not those behind its hull of competing phases."]}}